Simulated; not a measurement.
{"formula": "PtBrCl3", "space_group": "Cc", "property": "effective masses", "method": {"name": "r²SCAN+rVV10 without spin–orbit coupling or phonons, as the bare bands' conductivity masses, averaged over each edge's carriers at 300 K", "program": "The DFT code and BoltzTraP2 26.3.1"}, "notes": ["A carrier's mass is the harmonic mean over directions.", "The distance to the next band is the least at one k-point, among the states within 0.1 eV of the edge.", "Spin–orbit coupling on its heavy atoms can change the masses markedly.", "Coordinates of k are in the reciprocal axes of the conventional cell.", "The remaining notes are on the crystal's structure and ground state.", "In our tests on compounds of Rh, Ir, Pd, Pt or Au with oxygen or a halogen, the gap in r²SCAN+rVV10 was typically 30 to 50% narrower than HSE06's, which may itself be too wide."], "caution": "Some of these results are doubtful; see the notes after them.", "structure": {"cell": {"a": 6.995, "b": 14.12, "c": 6.058, "beta": 124.44}, "sites": [["Pt", "4a", 0, 0.061, 0], ["Br", "4a", 0.2488, 0.1802, 0.9995], ["Cl", "4a", 0.2259, 0.0592, 0.4679], ["Cl", "4a", 0.2694, 0.3265, 0.5083], ["Cl", "4a", 0.2716, 0.4394, 0.0331]], "relaxed_in": "r²SCAN+rVV10", "starting_structure": "a calculated one from the Alexandria database"}, "values": {"electron_mass_mₑ": 3.5, "electron_masses_by_direction_mₑ": {"at 18° from the normal to the ab plane": 1.8, "at 18° from a": 5.3, "along b": 8.0}, "electron_density_of_states_mass_mₑ": 7.2, "effective_density_of_conduction_states_at_300_K_per_cm3": 4.9e+20, "conduction_bottom_at": "near k = (0.16, 1, 0.2)", "distance_to_the_next_conduction_band_eV": 0.0, "hole_mass_mₑ": 3.8, "hole_masses_by_direction_mₑ": {"at 9° from c": 2.3, "along b": 4.1, "at 9° from the normal to the bc plane": 8.6}, "hole_density_of_states_mass_mₑ": 4.0, "effective_density_of_valence_states_at_300_K_per_cm3": 2e+20, "valence_top_at": "zone-boundary point k = (0, 1, 0)", "distance_to_the_next_valence_band_eV": 0.02}, "ground_state": {"method": "r²SCAN+rVV10", "program": "dft", "energy_above_hull_meV_per_atom": 12, "magnetic_order": "none"}, "notes_on_the_results": {"notes": ["The gap of these bands, 1.25 eV, is well under HSE06's with spin–orbit coupling, 2.13, so their edges may be other states than the real ones, or have other shapes.", "The remaining notes are on the crystal's structure and ground state.", "The crystal's relaxation moved far from the starting structure."], "on_the_method": {"known_error": "We have no test on bands as narrow as its electrons' and holes', whose masses depend strongly on the functional, and whose real carriers often hop as small polarons."}}, "run_times": {"this_property": ["r²SCAN+rVV10 single point with band energies, 5 runs (10 atoms, 40 k-points): from 11 s (bands at 262 k-points) to 43 s (bands at 320 k-points) on 16 vCPUs, summing to 2.0 min.", "r²SCAN+rVV10 single point with band energies (10 atoms, 40 k-points, bands at 1 k-point): 17 s on 4 vCPUs (Intel Xeon).", "BoltzTraP2, band interpolation and Boltzmann transport (10 atoms, 8 bands, 588 irreducible k-points): 9 s on 4 vCPUs (AMD EPYC).", "Together these used 33 vCPU-minutes."]}}